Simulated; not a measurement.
{"formula": "LaInTeO6", "space_group": "P-31c", "property": "band gap", "method": {"name": "HSE06, without phonons or spin–orbit coupling, but for the values that name the coupling", "program": "dft"}, "notes": ["HSE06's band edges were sought on its k-mesh, at points where the ground state's bands lie at or near their edges, and where its own levels pointed to a narrower gap. So a place that symmetry doesn't fix is usually taken from those bands, and is only rough.", "The change that spin–orbit coupling makes to the gap is from HSE06 made self-consistent with it.", "Coordinates of k are in the reciprocal axes of the conventional cell."], "structure": {"cell": {"a": 5.41, "c": 10.24}, "sites": [["La", "2b", 0, 0, 0], ["In", "2c", "1/3", "2/3", 0.25], ["Te", "2d", "2/3", "1/3", 0.25], ["O", "12i", 0.0322, 0.381, 0.6424]], "relaxed_in": "r²SCAN", "starting_structure": "a calculated one from the Alexandria database"}, "values": {"band_gap_eV": 4.77, "gap_type": "indirect", "valence_top_at": "near k = (0.34, 0.31, 0.46)", "conduction_bottom_at": "Γ", "least_direct_gap_eV": 4.81, "least_direct_gap_at": "Γ", "band_gap_with_spin_orbit_eV": 4.77, "gap_type_with_spin_orbit": "indirect, but nearly direct", "least_direct_gap_with_spin_orbit_eV": 4.8}, "ground_state": {"method": "r²SCAN", "program": "dft", "energy_above_hull_meV_per_atom": 11, "band_gap_eV": 3.67, "band_gap_with_spin_orbit_eV": 3.68, "magnetic_order": "none"}, "notes_on_the_results": {"on_the_method": {"known_error": "In our tests on crystals other than halides to which it gave 4 to 6 eV, HSE06 missed 14 measured band gaps by 0.4 eV on average, nearly always too narrow, and 28 edges of absorption by as much, either way."}}, "run_times": {"this_property": ["HSE06 single point with band energies, 2 runs (18 atoms, bands at 1 k-point): 19 s (18 k-points) and 26 s (32 k-points) on 16 vCPUs (AMD EPYC).", "HSE06+SOC single point with band energies (18 atoms, 18 k-points, bands at 1 k-point): 1.9 min on 16 vCPUs (AMD EPYC).", "Together these used 43 vCPU-minutes."]}}